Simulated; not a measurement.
{"formula": "KB3O5", "space_group": "C2/c", "property": "Seebeck coefficient against doping and temperature", "of": {"carriers": "electrons"}, "method": {"name": "Boltzmann equation at a constant relaxation time, on r²SCAN's bands with spin–orbit coupling", "program": "The DFT code and BoltzTraP2 26.3.1", "known_error": "In our only tests with gaps over 1 eV in r²SCAN, on three oxides and TiCoSb, whose gaps reach 2.2 eV, it fell short of all 14 measured coefficients, typically by a third. Our checks add no k-points between the lines that a note describes, so a value can occasionally be off by several times what they show, above all where many bands cross near an edge, as in a supercell."}, "notes": ["Each mass is that of one parabolic band with as many electrons and the same conductivity or Seebeck coefficient.", "The values without an axis are for grains of all orientations side by side. In so low a symmetry the axes are the conductivity's principal ones, which are found anew at each doping and temperature.", "While one sign of carrier conducts, the coefficient depends on how the relaxation time changes with energy, and not on its length. The second set of values has scattering in proportion to the density of states, which in doped crystals missed measurements by more, nearly always falling short, and sometimes had the wrong sign.", "The highest power factor is sought among the dopings of 10¹⁷ to 10²¹ per cm³ that give the coefficient the carriers' own sign, and leave the Fermi level within 0.5 eV of the gap.", "Doping only moves the Fermi level in the static crystal's bands, which is crude at 10²¹ per cm³. Phonon drag and polarons are left out, and whether the crystal can be so doped or so heated isn't calculated.", "The remaining notes are on the crystal's structure and ground state.", "The gap in r²SCAN is typically 20 to 30% too narrow, by our tests."], "values": {"net_doping_per_cm3": [1e+18, 1e+19, 1e+20, 1e+21], "seebeck_coefficient_microvolt_per_K": {"300 K": [-438, -244, -87, -21], "600 K": [-528, -332, -151, -39], "900 K": [-582, -384, -196, -55]}, "seebeck_coefficient_with_scattering_by_density_of_states_microvolt_per_K": {"300 K": [-392, -202, -58, -5], "600 K": [-480, -284, -109, -9], "900 K": [-530, -333, -148, -14]}, "seebeck_coefficient_by_axis_microvolt_per_K": {"best conducting": {"300 K": [-438, -245, -87, -21], "600 K": [-529, -333, -152, -40], "900 K": [-583, -385, -197, -55]}, "second": {"300 K": [-437, -244, -87, -19], "600 K": [-528, -331, -150, -37], "900 K": [-581, -383, -194, -52]}, "third": {"300 K": [-438, -244, -87, -21], "600 K": [-528, -332, -151, -40], "900 K": [-582, -384, -196, -58]}}, "conductivity_over_relaxation_time_1e18_per_ohm_m_s": {"300 K": [0.043, 0.43, 4.1, 32], "600 K": [0.041, 0.41, 4.0, 31], "900 K": [0.039, 0.39, 3.8, 30]}, "conductivity_over_relaxation_time_by_axis_1e18_per_ohm_m_s": {"best conducting": {"300 K": [0.051, 0.51, 4.9, 39], "600 K": [0.049, 0.49, 4.8, 38], "900 K": [0.047, 0.47, 4.6, 37]}, "second": {"300 K": [0.041, 0.4, 3.9, 29], "600 K": [0.039, 0.39, 3.8, 29], "900 K": [0.037, 0.37, 3.6, 27]}, "third": {"300 K": [0.037, 0.36, 3.5, 27], "600 K": [0.035, 0.35, 3.4, 27], "900 K": [0.034, 0.34, 3.3, 26]}}, "fermi_level_above_the_conduction_band_bottom_eV": {"300 K": [-0.07, 0.0, 0.11, 0.49], "600 K": [-0.19, -0.06, 0.09, 0.48], "900 K": [-0.33, -0.15, 0.06, 0.46]}, "conductivity_mass_in_electron_masses": {"300 K": [0.66, 0.66, 0.69, 0.89], "600 K": [0.68, 0.69, 0.71, 0.9], "900 K": [0.71, 0.72, 0.74, 0.94]}, "seebeck_mass_in_electron_masses": {"300 K": [0.65, 0.65, 0.66, 0.68], "600 K": [0.66, 0.66, 0.66, 0.65], "900 K": [0.66, 0.66, 0.67, 0.62]}, "highest_power_factor_over_relaxation_time_1e10_W_per_m_K2_s": {"300 K": 3.3, "600 K": 9.1, "900 K": 16}, "doping_at_that_power_factor_per_cm3": {"300 K": 5e+19, "600 K": 1e+20, "900 K": 2e+20}, "seebeck_coefficient_at_that_power_factor_microvolt_per_K": {"300 K": -131, "600 K": -135, "900 K": -143}, "gap_of_these_bands_eV": 6.55}, "structure": {"cell": {"a": 9.624, "b": 8.777, "c": 9.083, "beta": 104.3}, "sites": [["K", "8f", 0.0796, 0.1622, 0.4426], ["B", "8f", 0.0762, 0.4584, 0.9358], ["B", "8f", 0.1738, 0.2426, 0.8178], ["B", "8f", 0.2078, 0.4981, 0.2394], ["O", "8f", 0.0811, 0.4857, 0.1013], ["O", "8f", 0.0867, 0.2981, 0.9052], ["O", "8f", 0.166, 0.4473, 0.3737], ["O", "8f", 0.1761, 0.0886, 0.7955], ["O", "8f", 0.2478, 0.1594, 0.247]], "relaxed_in": "r²SCAN", "starting_structure": "a calculated one from the Materials Project"}, "ground_state": {"method": "r²SCAN", "program": "dft", "energy_above_hull_meV_per_atom": 5, "magnetic_order": "none"}, "notes_on_the_results": {"notes": ["The bands have a gap of 6.55 eV, against a gap of 6.55 eV without spin–orbit coupling.", "Within 0.3 eV of their bottom, the conduction bands have minima at Γ (one valley).", "The sums count the calculated bands' states within 1.2 eV of the band edges, with BoltzTraP2's limit on the Fermi function's argument (fd._FD_XMAX) set to 60. For the second set, our script finds the mean squared velocity at each energy in bins of 0.005 meV, on up to eight randomly shifted k-meshes.", "BoltzTraP2 interpolated the bands from 472 k-points that symmetry leaves distinct, and misses further points near the edges by about 1 meV. The crystal's lattice planes lie up to 8.8 Å apart, so each k-point near a band edge was put on a line of 16 across the zone, at right angles to those planes. As a check, the sums were repeated with lines of half as many, and with a Fourier series that is smoother from one line to the next, each time with other random shifts. That changes the given tables of Seebeck coefficients and conductivities by 5% or less, with a coefficient's size taken as at least 86 μV/K and at most 500."]}, "run_times": {"this_property": ["r²SCAN+SOC single point with band energies, 2 runs (36 atoms, 30 k-points): 51 s (bands at 42 k-points) and 52 s (bands at 52 k-points) on 16 vCPUs (Intel Xeon).", "r²SCAN+SOC single point with band energies, 2 runs (36 atoms, 30 k-points, bands at 202 k-points): 4.4 to 6.0 min each on 16 vCPUs (Intel Xeon).", "BoltzTraP2, band interpolation and Boltzmann transport, 3 runs (36 atoms, 17 bands): from 18 s (472 irreducible k-points) to 21 s (240 irreducible k-points) on 4 vCPUs (AMD EPYC), summing to 59 s.", "BoltzTraP2, band interpolation and search for valleys (36 atoms, 17 bands, 74 irreducible k-points): 2 s on 4 vCPUs (AMD EPYC).", "Together these used 3.3 vCPU-hours."]}}